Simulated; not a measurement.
{"formula": "Ba2ScOsO6", "space_group": "Fm-3m", "property": "magnetic ordering temperature, exchange couplings and magnons", "method": {"name": "r²SCAN linear response, with a classical Monte Carlo", "program": "The DFT code and UppASD 6.0.2"}, "notes": ["These values belong to the calculated collinear order, which may well not be the real one, and another order would have others.", "The spins are turned slightly, with all the electrons free to relax, and the energy is mapped on E = −Σ J e·e over pairs of unit vectors, so a positive J favours parallel spins.", "The model leaves out anisotropy, which can hold a collinear order against a small gain.", "The Curie–Weiss temperature is much rougher than an ordering temperature, and can have the wrong sign where couplings compete.", "A coupling's neighbours are the number of such pairs that an atom of its first site has, on average.", "With the same couplings, quantum spins S would have mean-field and Curie–Weiss temperatures (S + 1)/S times as large as these classical ones.", "The values leave out spin–orbit coupling.", "The remaining notes are on the crystal's structure and ground state.", "The magnetic orders were compared without spin–orbit coupling, which is strong on Os, and can change which is lowest.", "r²SCAN can choose the wrong magnetic order, or give one to a crystal that really has none."], "caution": "Some of these results are doubtful; see the notes after them.", "values": {"neel_temperature_K": null, "mean_field_temperature_K": null, "curie_weiss_temperature_K": -486, "model_keeps_the_order": false, "magnon_bandwidth_meV": null, "mean_spins_with_what_they_induce_μB": {"Os": 2.84}, "chief_couplings": [{"pair": "Os–Os", "distance_Å": 5.77, "neighbours": 4, "spins": "parallel", "J_meV": -18.5}, {"pair": "Os–Os", "distance_Å": 5.77, "neighbours": 8, "spins": "opposed", "J_meV": -7.9}, {"pair": "Os–Os", "distance_Å": 8.16, "neighbours": 4, "spins": "parallel", "J_meV": 2.7}, {"pair": "Os–Os", "distance_Å": 8.16, "neighbours": 2, "spins": "parallel", "J_meV": 1.1}, {"pair": "Os–Os", "distance_Å": 9.99, "neighbours": 16, "spins": "opposed", "J_meV": -0.17}, {"pair": "Os–Os", "distance_Å": 9.99, "neighbours": 8, "spins": "parallel", "J_meV": -0.04}]}, "structure": {"cell": {"a": 8.157}, "sites": [["Ba", "8c", 0.25, 0.25, 0.25], ["Sc", "4a", 0, 0, 0], ["Os", "4b", 0.5, 0.5, 0.5], ["O", "24e", 0.2583, 0, 0]], "relaxed_in": "r²SCAN", "starting_structure": "a calculated one from the Materials Project"}, "ground_state": {"method": "r²SCAN", "program": "dft", "energy_above_hull_meV_per_atom": 0, "magnetic_order": "antiferromagnetic"}, "notes_on_the_results": {"notes": ["In this calculation it is an insulator. The moment on O (0.14 μB) counts as induced, and not as a spin. Induced moments are by Hirshfeld's partitioning.", "All of one atom's couplings add up to: Os +3.99 meV. In such a sum each counts as positive where it favours this order. The model fades them out between 7 and 14 Å, and each sum is of the faded ones, though the chief couplings are given whole. Couplings that aren't listed change these sums markedly. Pairs that the crystal's symmetry relates have different couplings in this order, which no Heisenberg model on a rigid lattice would give. The couplings are therefore averaged, and then add up to: Os +59.8 meV. In the model, parallel spins lie 93 meV per spin above this order, with the structure held.", "In the model this order is stable against every small turn, so no spiral, canting or other order lies lower. That is for the averaged couplings. With those that were calculated, a small turn lowers this order's energy markedly, so a canted state or another order may lie lower.", "In a classical Monte Carlo (UppASD) it orders at 123 K, against 231 K in mean field. Couplings that oppose this order cancel 44% of those that favour it. The Monte Carlo's figure is sensitive to errors in that share.", "Magnons, by UppASD's linear spin-wave theory without anisotropy: their band is 71 meV wide, and long waves travel at 44 km/s in the fastest direction. The long waves' speed in the slowest direction couldn't be settled.", "Since the couplings that were calculated leave this order far from stable, neither its ordering temperatures nor its magnons count as values.", "The response is on a k-mesh of 108 points, with a smearing of 0.05 eV.", "The remaining notes are on the crystal's structure and ground state.", "Without a U, the gap in r²SCAN of a compound with moments on an open d shell can be several times too narrow."]}, "run_times": {"this_property": ["r²SCAN single point (20 atoms, 64 k-points, spin-polarised, light settings): 15 s on 4 vCPUs (Intel Xeon).", "r²SCAN single point with exchange couplings (20 atoms, 108 k-points, spin-polarised): 83 s on 16 vCPUs (Intel Xeon).", "UppASD, classical Heisenberg Monte Carlo temperature scan with the model's ground state and spin waves (2 spins and 78 couplings per cell, supercells of some thousands of spins): 93 s on 2 vCPUs (AMD EPYC).", "Together these used 26 vCPU-minutes."]}}